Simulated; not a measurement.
{"material": "amorphous SiO₂/largely crystalline HfO₂ with an oxide layer of 75% Ca and 25% Li", "family": "dipole layers between amorphous silica and largely crystalline hafnia", "design": {"dopant": "Ca", "codopant": "Li", "share": 25}, "added_cations_1e14_per_cm2": {"Ca": 5.44, "Li": 1.81}, "method": "Learned potentials made this structure. NEP89 quenched the two films, and PET-MAD relaxed them, and then, with every mass set to 25 u, melted the middle of the stack at 5000 K, held it at 3200 K for 4.5 ps, cooled it to 1400 K in 9 ps and then to 100 K, and relaxed it. r²SCAN at 500 eV (PAW, Γ point, dipole correction) then relaxed it for up to 12 steps, towards 0.12 eV/Å. Atoms tagged 0 stayed where the potentials put them, and those tagged 2 moved as one body. The undoped stacks' and crystalline oxides' values were calculated beforehand in the DFT code, with the same PAW files. A threshold shift is the vacuum step of a blank, which is the same stack with a layer of HfO₂, less this stack's.", "check_against_measurements": "This method missed its check: for six elements, differences between mean shifts were 0.32 V off, where 0.25 was allowed and predicting no change gives 0.44. That supports a large change's direction, and not its size. The other quantities are unchecked. No measured shift was compared for Ca. No measured shift was compared for Li.", "limits": "There is no silicon channel, gate metal or fixed charge, and the layer was put at the interface by hand. The potentials have no explicit long-range electrostatics. PET-MAD's energies favour large dipoles more than r²SCAN's do, so it probably exaggerates differences between layers. The slab's free faces can set its gap. The melt's height is fixed by an assumed volume for each oxide, which the added thickness mostly repeats.", "note": "This is one small glass. Its step scatters from glass to glass by 0.6 to 1.2 V, depending on the layer, so only the mean of many is a prediction. A state's shares are as the DFT code divides it among the atoms, and another division would give other shares.", "zero_of_the_shifts": "The blank only adds HfO₂ to HfO₂, which should shift nothing, yet its vacuum step lies 0.26 ± 0.05 V from that of the stack with no layer, for an unknown cause. So the zero of these shifts is unsure by about that much, and those from the blank were mostly more negative than the measured ones.", "threshold_shift_of_all_cells_V": {"mean": -0.834, "standard_error": 0.082, "cells": 124, "mean_from_the_stack_with_no_layer": -0.563}, "r2SCAN": {"vacuum_step_hafnia_less_silica_eV": -1.7, "slab_gap_eV": 3.883, "highest_filled_state_shares": {"O": 0.95, "Si": 0.03, "Hf": 0.0, "Ca": 0.01, "Li": 0.0}, "lowest_empty_state_shares": {"O": 0.4, "Si": 0.0, "Hf": 0.59, "Ca": 0.0, "Li": 0.0}, "threshold_shift_V": 0.731, "largest_force_left_eV_per_angstrom": 0.1, "dopants": {"Ca": {"effective_coordination_number": 4.48, "oxygen_bond_angstrom": 2.337, "share_of_its_oxygens_on_Si": 0.55, "share_of_its_oxygens_on_Hf": 0.73}, "Li": {"effective_coordination_number": 3.2, "oxygen_bond_angstrom": 1.988, "share_of_its_oxygens_on_Si": 1.0, "share_of_its_oxygens_on_Hf": 0.29}}, "Si_O_Si_bridges": 40, "oxygens_on_one_Si": 17, "O_O_bonds": 0}, "structure_from_the_learned_potentials": {"cell_angstrom": [10.5, 10.5, 29.0], "elements": "O O O Si O O Si O O Si Si Si O O Si Si O Si O Si O Si Si Si O O Si O Si O O O Si Si O O Si O O Si O O Si O O O O O O O O O O Si O Si Si O O Si O O O O O O O O Si O O O O Hf Hf O O O O O O O O Hf Hf O O Hf O O O Hf O O O O Hf Hf O O O O Hf O Hf O O O Hf O Hf Hf O O O O O Hf Hf Hf O O O Hf Hf O O Hf O Hf O O O Hf O Hf O O O O Hf O Hf O Ca O O Ca Ca O Ca Li Ca Li O O O Ca O", "tags": "011011110011110001000010000011011101011110111101000011001110011110001010212112212221211212111111112222111222212212111221122122111222221121122211111111111111111", "positions_angstrom": [[9.99, 1.163, 5.671], [6.943, 1.35, 10.949], [4.74, 8.564, 15.455], [6.334, 0.602, 7.461], [10.303, 8.28, 9.673], [8.306, 5.085, 12.807], [8.675, 3.696, 13.538], [0.895, 10.054, 11.168], [8.33, 4.993, 8.164], [7.31, 4.896, 9.428], [0.505, 2.472, 9.572], [4.527, 8.699, 10.21], [9.872, 8.586, 12.512], [10.132, 8.8, 15.691], [10.016, 8.405, 8.052], [2.273, 7.023, 7.281], [2.165, 5.665, 6.383], [7.013, 6.009, 12.185], [5.89, 4.426, 8.748], [10.462, 2.546, 6.46], [2.137, 4.033, 8.453], [7.879, 7.685, 6.238], [3.486, 3.245, 14.492], [8.198, 4.75, 6.547], [9.816, 9.944, 7.551], [5.176, 10.099, 6.909], [4.969, 8.501, 7.131], [7.59, 0.715, 6.443], [8.28, 2.306, 11.01], [7.252, 6.095, 10.515], [8.616, 7.689, 7.676], [1.775, 6.012, 11.197], [0.541, 2.376, 14.537], [10.021, 9.192, 11.02], [2.608, 6.528, 8.806], [7.805, 3.651, 10.317], [9.007, 10.452, 6.226], [2.096, 2.508, 14.94], [0.356, 0.937, 13.825], [7.058, 10.322, 10.401], [3.244, 1.001, 11.829], [3.49, 7.952, 6.687], [2.58, 5.11, 16.526], [0.779, 3.938, 10.298], [9.702, 1.868, 10.417], [3.136, 6.922, 14.092], [8.546, 9.016, 5.474], [10.352, 3.64, 13.681], [6.987, 0.029, 8.826], [0.841, 7.789, 7.331], [8.214, 6.169, 5.704], [1.482, 3.083, 6.1], [4.091, 7.516, 11.191], [3.333, 7.757, 15.481], [6.249, 7.796, 6.393], [5.566, 3.624, 7.349], [2.206, 5.011, 9.833], [8.541, 9.836, 10.782], [1.77, 1.468, 9.72], [2.477, 4.132, 6.868], [10.492, 2.224, 8.043], [7.95, 3.428, 14.942], [5.785, 9.489, 10.897], [3.161, 9.608, 9.985], [1.061, 7.5, 18.256], [5.664, 2.043, 7.661], [4.088, 3.887, 6.72], [4.992, 8.235, 8.72], [2.303, 0.324, 10.759], [6.736, 4.058, 6.3], [3.608, 4.568, 10.545], [9.41, 3.754, 6.117], [3.549, 0.446, 21.512], [8.338, 1.637, 16.197], [2.136, 5.702, 21.997], [4.678, 2.233, 14.814], [2.48, 9.176, 19.89], [8.757, 2.204, 23.476], [8.759, 9.2, 23.477], [3.731, 4.527, 15.499], [1.021, 0.453, 21.711], [6.272, 3.954, 21.712], [0.699, 9.204, 23.523], [3.073, 7.397, 19.1], [10.053, 0.452, 23.104], [8.374, 2.435, 12.602], [10.263, 2.344, 15.943], [2.137, 9.202, 21.997], [4.496, 10.329, 18.157], [8.758, 5.704, 23.479], [7.06, 7.378, 12.965], [6.156, 0.777, 18.848], [2.671, 5.646, 19.888], [8.481, 7.257, 17.976], [2.282, 2.357, 19.859], [6.785, 6.002, 16.384], [6.523, 6.351, 18.321], [3.621, 5.887, 12.284], [8.8, 7.447, 21.519], [3.507, 9.2, 23.47], [8.801, 0.448, 21.52], [0.698, 2.204, 23.524], [3.07, 0.543, 19.339], [7.379, 9.84, 19.62], [9.74, 7.104, 19.393], [6.273, 0.455, 21.711], [3.547, 3.95, 21.513], [1.019, 3.952, 21.709], [4.8, 7.452, 23.098], [8.161, 0.179, 14.772], [7.389, 9.204, 22.004], [2.135, 2.204, 21.996], [10.194, 9.203, 19.342], [5.946, 2.203, 23.525], [5.001, 7.494, 18.766], [6.497, 1.429, 17.018], [2.304, 8.931, 16.03], [4.8, 0.452, 23.097], [10.053, 3.952, 23.103], [9.782, 9.817, 14.088], [2.823, 4.046, 17.758], [1.022, 7.452, 21.71], [6.274, 7.454, 21.713], [3.854, 3.859, 19.454], [4.8, 3.952, 23.098], [5.947, 5.702, 23.526], [7.483, 2.073, 19.858], [0.653, 9.285, 17.334], [7.68, 5.637, 19.89], [7.387, 2.204, 22.003], [3.505, 2.201, 23.467], [3.507, 5.704, 23.468], [0.7, 5.702, 23.523], [10.052, 7.452, 23.103], [5.446, 4.626, 18.503], [8.752, 3.759, 19.396], [3.549, 7.448, 21.512], [4.712, 1.995, 19.509], [8.276, 3.492, 17.5], [8.798, 3.951, 21.52], [7.388, 5.703, 22.005], [5.947, 9.205, 23.524], [9.178, 0.385, 19.474], [1.73, 0.486, 17.802], [0.969, 2.757, 17.85], [10.138, 5.169, 18.913], [9.274, 0.362, 17.457], [9.355, 5.325, 16.541], [4.05, 0.199, 15.909], [5.599, 5.214, 12.407], [6.757, 7.86, 15.018], [2.037, 7.686, 10.28], [4.55, 2.758, 11.5], [0.46, 4.829, 11.952], [1.043, 5.026, 16.174], [10.047, 2.221, 19.484], [3.201, 6.638, 16.81], [5.962, 3.84, 16.252], [3.29, 3.914, 13.05]]}, "structure_after_r2SCAN": {"cell_angstrom": [10.5, 10.5, 29.0], "elements": "O O O Si O O Si O O Si Si Si O O Si Si O Si O Si O Si Si Si O O Si O Si O O O Si Si O O Si O O Si O O Si O O O O O O O O O O Si O Si Si O O Si O O O O O O O O Si O O O O Hf Hf O O O O O O O O Hf Hf O O Hf O O O Hf O O O O Hf Hf O O O O Hf O Hf O O O Hf O Hf Hf O O O O O Hf Hf Hf O O O Hf Hf O O Hf O Hf O O O Hf O Hf O O O O Hf O Hf O Ca O O Ca Ca O Ca Li Ca Li O O O Ca O", "tags": "011011110011110001000010000011011101011110111101000011001110011110001010212112212221211212111111112222111222212212111221122122111222221121122211111111111111111", "positions_angstrom": [[9.99, 1.163, 5.671], [6.933, 1.349, 10.944], [4.756, 8.587, 15.368], [6.334, 0.602, 7.461], [10.291, 8.261, 9.664], [8.357, 5.087, 12.734], [8.732, 3.706, 13.468], [0.872, 10.043, 11.156], [8.33, 4.993, 8.164], [7.31, 4.896, 9.428], [0.505, 2.458, 9.569], [4.523, 8.698, 10.202], [9.88, 8.527, 12.475], [10.161, 8.828, 15.602], [10.016, 8.405, 8.052], [2.273, 7.023, 7.281], [2.165, 5.665, 6.383], [7.051, 6.017, 12.163], [5.89, 4.426, 8.748], [10.462, 2.546, 6.46], [2.137, 4.033, 8.453], [7.879, 7.685, 6.238], [3.536, 3.247, 14.427], [8.198, 4.75, 6.547], [9.816, 9.944, 7.551], [5.176, 10.099, 6.909], [4.969, 8.501, 7.131], [7.59, 0.715, 6.443], [8.278, 2.296, 10.986], [7.266, 6.107, 10.497], [8.616, 7.689, 7.676], [1.797, 5.996, 11.186], [0.598, 2.378, 14.452], [10.008, 9.168, 11.002], [2.608, 6.528, 8.806], [7.8, 3.645, 10.309], [9.007, 10.452, 6.226], [2.148, 2.512, 14.885], [0.418, 0.931, 13.754], [7.049, 10.321, 10.4], [3.221, 0.974, 11.832], [3.49, 7.952, 6.687], [2.617, 5.132, 16.416], [0.794, 3.914, 10.302], [9.693, 1.844, 10.388], [3.134, 6.93, 14.028], [8.546, 9.016, 5.474], [10.41, 3.635, 13.585], [6.987, 0.029, 8.826], [0.841, 7.789, 7.331], [8.214, 6.169, 5.704], [1.482, 3.083, 6.1], [4.114, 7.503, 11.172], [3.354, 7.776, 15.398], [6.249, 7.796, 6.393], [5.566, 3.624, 7.349], [2.221, 5.006, 9.821], [8.529, 9.828, 10.792], [1.771, 1.451, 9.714], [2.477, 4.132, 6.868], [10.492, 2.224, 8.043], [8.01, 3.456, 14.874], [5.763, 9.508, 10.892], [3.145, 9.589, 9.986], [1.086, 7.543, 18.162], [5.664, 2.043, 7.661], [4.088, 3.887, 6.72], [4.992, 8.235, 8.72], [2.286, 0.303, 10.754], [6.736, 4.058, 6.3], [3.635, 4.562, 10.512], [9.41, 3.754, 6.117], [3.6, 0.488, 21.404], [8.388, 1.655, 16.09], [2.188, 5.744, 21.888], [4.733, 2.246, 14.75], [2.538, 9.216, 19.78], [8.808, 2.246, 23.368], [8.81, 9.242, 23.369], [3.785, 4.547, 15.408], [1.072, 0.495, 21.603], [6.324, 3.996, 21.604], [0.75, 9.245, 23.415], [3.103, 7.433, 18.978], [10.104, 0.494, 22.996], [8.401, 2.426, 12.573], [10.307, 2.357, 15.848], [2.188, 9.244, 21.889], [4.546, 10.367, 18.044], [8.809, 5.746, 23.371], [7.12, 7.381, 12.951], [6.194, 0.822, 18.746], [2.724, 5.69, 19.78], [8.519, 7.32, 17.882], [2.327, 2.396, 19.749], [6.827, 6.045, 16.296], [6.552, 6.391, 18.222], [3.655, 5.874, 12.249], [8.852, 7.489, 21.411], [3.558, 9.242, 23.362], [8.852, 0.49, 21.412], [0.75, 2.245, 23.416], [3.12, 0.58, 19.225], [7.42, 9.882, 19.517], [9.772, 7.155, 19.298], [6.324, 0.497, 21.603], [3.599, 3.992, 21.405], [1.071, 3.994, 21.6], [4.852, 7.494, 22.99], [8.205, 0.187, 14.695], [7.44, 9.245, 21.896], [2.186, 2.245, 21.888], [10.234, 9.25, 19.268], [5.998, 2.245, 23.417], [5.033, 7.538, 18.653], [6.572, 1.482, 16.938], [2.327, 8.946, 15.954], [4.851, 0.493, 22.989], [10.104, 3.994, 22.994], [9.818, 9.826, 13.996], [2.849, 4.078, 17.653], [1.073, 7.494, 21.602], [6.325, 7.496, 21.605], [3.88, 3.903, 19.346], [4.852, 3.994, 22.989], [5.998, 5.744, 23.417], [7.533, 2.114, 19.75], [0.677, 9.331, 17.244], [7.718, 5.681, 19.788], [7.438, 2.246, 21.895], [3.557, 2.242, 23.359], [3.559, 5.746, 23.36], [0.752, 5.743, 23.415], [10.104, 7.494, 22.994], [5.48, 4.672, 18.405], [8.804, 3.809, 19.286], [3.601, 7.49, 21.404], [4.753, 2.043, 19.388], [8.334, 3.547, 17.399], [8.849, 3.993, 21.412], [7.439, 5.745, 21.897], [5.998, 9.247, 23.416], [9.216, 0.435, 19.37], [1.79, 0.518, 17.687], [1.011, 2.773, 17.743], [10.183, 5.222, 18.805], [9.348, 0.386, 17.35], [9.404, 5.388, 16.442], [4.044, 0.217, 15.803], [5.637, 5.228, 12.393], [6.804, 7.928, 14.983], [2.035, 7.672, 10.286], [4.528, 2.718, 11.426], [0.495, 4.819, 11.937], [1.091, 5.052, 16.029], [10.089, 2.265, 19.378], [3.232, 6.659, 16.722], [6.031, 3.875, 16.165], [3.321, 3.89, 12.981]]}, "run_times": ["melt and quench of 2 cells with the learned potential PET-MAD, 64 runs (159 atoms): 1,928 to 5,851 s each on 4 vCPUs (AMD EPYC, Intel Xeon).", "r²SCAN relaxation, 124 runs (159 atoms): 124 to 1,254 s each on 16 vCPUs (AMD EPYC, Intel Xeon).", "HSE06 single point, 4 runs (159 atoms): 362 to 1,818 s each on 16 vCPUs (AMD EPYC, Intel Xeon)."]}